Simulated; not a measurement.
{"formula": "Ta3O6N", "space_group": "Cm", "property": "large polarons", "method": {"name": "r²SCAN, by Fröhlich's model and Feynman's solution of it, from the band masses, the Born charges and the vibrations at Γ", "program": "dft", "known_error": "In our tests on six simple semiconductors and halides, the electrons' coupling lay within 20% of the value that follows from measurements in five (listed by Devreese, arXiv:cond-mat/0004497) and was half of it in CuCl (whose measured phonon we took from memory), and holes, edges of d or f bands and compounds of Pb, Bi or Po weren't tested."}, "notes": ["The values leave out spin–orbit coupling.", "The remaining notes are on the crystal's structure and ground state.", "The gap in r²SCAN is typically 20 to 30% too narrow, by our tests."], "structure": {"cell": {"a": 20.724, "b": 3.855, "c": 11.924, "beta": 120}, "sites": [["Ta", "2a", 0, 0, 0], ["Ta", "2a", 0.0238, 0, 0.7457], ["Ta", "2a", 0.1027, 0, 0.3717], ["Ta", "2a", 0.2098, 0, 0.7411], ["Ta", "2a", 0.6284, 0, 0.0036], ["Ta", "2a", 0.7354, 0, 0.3705], ["Ta", "2a", 0.8113, 0, 0.0002], ["Ta", "2a", 0.8391, 0, 0.7391], ["Ta", "2a", 0.9199, 0, 0.373], ["O", "2a", 0.0184, 0, 0.3846], ["O", "2a", 0.0474, 0, 0.1844], ["O", "2a", 0.1269, 0, 0.7587], ["O", "2a", 0.1661, 0, 0.5629], ["O", "2a", 0.2104, 0, 0.37], ["O", "2a", 0.2946, 0, 0.9596], ["O", "2a", 0.3216, 0, 0.7477], ["O", "2a", 0.4187, 0, 0.3721], ["O", "2a", 0.5175, 0, 0.0019], ["O", "2a", 0.5477, 0, 0.7915], ["O", "2a", 0.6287, 0, 0.3742], ["O", "2a", 0.6715, 0, 0.1816], ["O", "2a", 0.7153, 0, 0.9959], ["O", "2a", 0.7904, 0, 0.559], ["O", "2a", 0.8199, 0, 0.3586], ["O", "2a", 0.8718, 0, 0.1776], ["O", "2a", 0.8957, 0, 0.9591], ["O", "2a", 0.9689, 0, 0.5671], ["N", "2a", 0.0923, 0, 0.969], ["N", "2a", 0.7481, 0, 0.7832], ["N", "2a", 0.9438, 0, 0.7915]], "relaxed_in": "r²SCAN", "starting_structure": "a calculated one from the Materials Project"}, "values": {"electron_frohlich_coupling": null, "electron_polaron_binding_meV": null, "electron_polaron_mass_m_e": null, "hole_frohlich_coupling": null, "hole_polaron_binding_meV": null, "hole_polaron_mass_m_e": null, "mean_longitudinal_polar_phonon_meV": null}, "ground_state": {"method": "r²SCAN", "program": "dft", "energy_above_hull_meV_per_atom": 9, "magnetic_order": "none"}, "notes_on_the_results": {"notes": ["A vibration at Γ is imaginary, at 35i cm⁻¹, so the crystal would distort. That vibration's kinetic energy is 98% Ta. The model can't be solved with that vibration. ε∞, which doesn't depend on the vibrations, is 5.20."]}, "run_times": {"this_property": ["r²SCAN DFPT Γ-point phonons, permittivity and Born charges with their ground state (30 atoms, 40 k-points, further k-points of its own for the field's response): 3.5 min on 16 vCPUs (AMD EPYC).", "r²SCAN DFPT Γ-point phonons with their ground state (30 atoms, 144 k-points): 22 min on 16 vCPUs (AMD EPYC).", "r²SCAN single point with band energies, 2 runs (30 atoms, 24 k-points): 44 s (bands at 105 k-points) and 81 s (bands at 197 k-points) on 16 vCPUs (AMD EPYC).", "Together these used 7.3 vCPU-hours."]}}